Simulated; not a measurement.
{"property": "local vibrational modes of a defect", "host": "bulk 2H-MoS₂", "formula": "MoS2", "defect": "C on a site of S paired with Cl on a site of S", "symbol": "C_S–Cl_S", "charge": "-1", "space_group_of_the_host": "P6_3/mmc", "series": ["Local modes of C on a site of S paired with another defect, in bulk 2H-MoS₂", "Local modes of C_S–Cl_S in bulk 2H-MoS₂, by charge", "Local modes of C_S–Cl_S(-1) across hosts"], "method": "Every value is calculated by DFT, and not measured, in the plane-wave PAW program VASP 6.6.1, and is in the meta-GGA r²SCAN unless it's under another method's name. The cell has 72 sites, on the measured lattice (Physical Review B 65, 0921051, 2002), with one mean-value k-point, a cutoff of 500 eV and the PAW files C_GW_new, Cl_GW, Mo_sv_GW and S_GW. Its charge has a uniform background, and its forces no correction for that. Each run began with a rough one in PBEsol, from neutral atoms, whose mismatch in charge can set off a BRMIX warning there. The form and spin that it starts from were the lowest at this charge in HSE06, in a search of many sites, shapes and spins in our DFT code, on an earlier build, in which this charge is stable for some Fermi levels. That leaves out states whose carrier spreads into the host's bands. Such a search misses a lower form in about 4% of cases. r²SCAN relaxed that start, and moved the light atom (C#1) by ±0.02 Å along three axes. The other force constants began as the perfect supercell's in r²SCAN, with guessed springs for new bonds. Those that a local mode needs were then calculated, by further moves along it, until at least 95% of it lay along calculated moves. That analysis is by our own code. To compare methods, the screened hybrid HSE06 and the GGAs PBEsol and RPBE were each set to relax the defect in that cell, and to move it there along the highest of those modes, up to three (only the highest of a degenerate set), allowing for a small change in their shape. All keep that one lattice. Each method's own would change its values. There is no dispersion term, spin–orbit coupling, temperature or zero-point expansion of the lattice.", "lab_check": "For modes of heavier atoms, r²SCAN passed a check against 45 measured lines in semiconductors, with none in an oxide. It found no mode for one. Its harmonic values of the rest were 2.0% off on average and 9% at worst, and its changes between defects in one host were 8% off, with the right sign in 269 of the 270 that were over 3%. HSE06 was about 2% off, and PBEsol and RPBE 3 to 4% too low. Over both H and heavier atoms, 45 isotope shifts were 4.6% off. Most of the measured lines were read in abstracts, reviews and tables, and no mode in a gap of the host's bands was among them.", "known_error": "In 95 defects in oxides, nitrides and other crystals with wide gaps, a cell of about twice this size changed local modes by 0.5% on average and 2.6% at most, but for one that relaxed otherwise. A 2×2×2 k-mesh changed those of about 120 defects by 0.2% on average and 3% at most. Harder PAW files at 950 eV changed 115 defects' modes by 0.5% on average and 7% at most. Moving every atom changed three defects' by at most 0.2%. A mode near a band's edge can count as local in one cell and not in another, and one can be missed if it's weakly localised, above all in a gap, or if it lies mostly on a displaced neighbour. Under 1,000 cm⁻¹ HSE06's values, which come from its forces, are now and then rough. ", "definitions": "A local mode here lies outside the perfect crystal's phonon bands (over 1% above their top, or in a gap and 2.5% clear of them), and has at least 30% of its kinetic energy on the light atoms and their neighbours. The defect's other atoms may have modes of their own, which are given apart, and only where they were calculated and lie over 2% above the bands. The point group is that of the atoms within about 3 Å of the defect, to 0.05 Å. Modes that it makes degenerate are given as one, at their mean, since the cell's shape and its k-points can split them, and can lower the point group too. Wavenumbers are harmonic unless they're called anharmonic, and are for each element's commonest isotope. Whether a mode shows in infrared absorption or Raman scattering isn't calculated. A light atom's force constants and own wavenumbers are with every other atom held, along its three principal axes, and aren't lines of a spectrum. Its quartiles are those of the wavenumbers among which its kinetic energy along that axis is shared once all atoms move. Inside the host's bands these are rough, since they rest mostly on the perfect crystal's force constants, and are no sharp lines. A small v is a vacancy.", "structure_in_r²SCAN": {"shape": "One C lies 0.62 Å from a 3-fold site of S, with 3 Mo at 1.99 Å. One Cl lies 0.32 Å from a 3-fold site of S, with 3 Mo at 2.56 to 2.57 Å, 1 C at 2.81 Å and 7 S at 3.19 to 3.29 Å. Those two atoms are 2.81 Å apart.", "point_group": "C3v", "atoms_Å": {"C#1": "0.000 0.000 0.000", "Mo#2": "-1.525 0.877 0.935", "Mo#3": "1.524 0.879 0.935", "Mo#4": "-0.001 -1.757 0.940", "Cl#5": "-0.001 -0.007 2.806"}, "largest_force_left_eV/Å": 0.005}, "electrons_in_r²SCAN": {"net_spin_μB": 0, "least_gap_within_one_spin_at_the_k_point_eV": 0.84, "energies_of_other_net_spins_above_it_unrelaxed_eV": {"2 μB": 0.8}}, "top_of_the_host's_phonon_bands_in_r²SCAN": "476 cm⁻¹, from the force constants of a perfect cell of 120 sites. Those lack the long-range field of the longest longitudinal optical waves, which may lie higher, or in a gap. Without that field a gap among the optical bands can also close, and a mode in it then isn't listed.", "local_modes": [{"r²SCAN_wavenumber_cm⁻¹": 644, "degeneracy": 2, "split_in_this_cell_into_cm⁻¹": [649, 640], "lies": "35% above the host's phonon bands", "shares_of_its_kinetic_energy": {"C#1": 0.94}, "isotopes_in_r²SCAN": [{"change": "¹³C in place of ¹²C at C#1", "wavenumber_cm⁻¹": 621, "shift_cm⁻¹": -23.8}], "by_method_cm⁻¹": {"r²SCAN": 649, "HSE06": 651, "PBEsol": 643, "RPBE": 636, "r²SCAN on a shifted 2×2×2 k-mesh": 644}, "methods'_range_as_%_of_their_mean": 2.3}, {"r²SCAN_wavenumber_cm⁻¹": 607, "degeneracy": 1, "lies": "28% above the host's phonon bands", "shares_of_its_kinetic_energy": {"C#1": 0.89, "Mo#2": 0.03, "Mo#3": 0.03, "Mo#4": 0.03, "Cl#5": 0.03}, "moves_for_a_longest_of_1": {"C#1": "0.00 -0.01 -1.00", "Mo#2": "-0.04 0.03 0.04", "Mo#3": "0.04 0.03 0.04", "Mo#4": "0.00 -0.05 0.04", "Cl#5": "0.00 0.00 0.10"}, "changes_of_bonds_with_those_moves": {"C#1–Mo#3": 0.54, "C#1–Mo#2": 0.54, "C#1–Mo#4": 0.52}, "direction_of_C#1's_move": "1° from the c axis", "isotopes_in_r²SCAN": [{"change": "¹³C in place of ¹²C at C#1", "wavenumber_cm⁻¹": 586, "shift_cm⁻¹": -21.0}], "by_method_cm⁻¹": {"r²SCAN": 607, "HSE06": 619, "PBEsol": 601, "RPBE": 593, "r²SCAN on a shifted 2×2×2 k-mesh": 606}, "methods'_range_as_%_of_their_mean": 4.3}], "light_atoms_in_r²SCAN": [{"atom": "C#1", "neighbours_Å": {"Mo#3": 1.992, "Mo#2": 1.992, "Mo#4": 1.993}, "principal_axes": [{"axis": "-1.00 -0.07 0.00", "force_constant_eV/Å²": 17.6, "own_wavenumber_cm⁻¹": 631, "quartiles_cm⁻¹": [650, 650, 650]}, {"axis": "-0.07 1.00 -0.01", "force_constant_eV/Å²": 17.1, "own_wavenumber_cm⁻¹": 622, "quartiles_cm⁻¹": [640, 640, 640]}, {"axis": "0.00 0.01 1.00", "force_constant_eV/Å²": 14.7, "own_wavenumber_cm⁻¹": 576, "quartiles_cm⁻¹": [610, 610, 610]}]}], "bonds_by_method_Å": {"mean from C#1 to Mo#3, Mo#2 and Mo#4": {"r²SCAN": 1.993, "HSE06": 1.985, "PBEsol": 1.996, "RPBE": 2.003, "r²SCAN on a shifted 2×2×2 k-mesh": 1.993}}, "host_crystal": {"primitive_cell_Å": ["3.1690 0.0000 0.0000", "-1.5845 2.7444 0.0000", "0.0000 0.0000 12.3240"], "supercell_matrices": {"72 sites": [[2, 4, 0], [2, -2, 0], [-1, 0, -1]]}}, "run_times": ["r²SCAN relaxation, force constants and local modes, in VASP, in the small cell (72 atoms): 5,036 s on 16 vCPUs (AMD EPYC).", "HSE06 relaxation and displacements, in VASP, in the small cell (72 atoms): 3,435 s on 32 vCPUs (Intel Xeon).", "PBEsol relaxation and displacements, in VASP, in the small cell (72 atoms): 417 s on 16 vCPUs (AMD EPYC).", "RPBE relaxation and displacements, in VASP, in the small cell (72 atoms): 566 s on 16 vCPUs (AMD EPYC).", "r²SCAN relaxation and displacements, in VASP, in the small cell, on a 2×2×2 k-mesh (72 atoms): 1,876 s on 32 vCPUs (Intel Xeon).", "r²SCAN single point at another spin, in VASP, in the small cell (72 atoms): 346 s on 16 vCPUs (AMD EPYC)."]}